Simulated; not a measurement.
{"formula": "Ir3InGa2", "space_group": "P4/mmm", "property": "plasma frequency and Fermi velocity", "method": {"name": "r²SCAN", "program": "The DFT code and BoltzTraP2 26.3.1", "known_error": "In our tests on 28 metals, its plasma frequencies missed the measured ones by 13% in the median and were mostly too high, most of all in the magnets Fe and FeSn, at 1.7 and 2.6 times the measured."}, "notes": ["BoltzTraP2 interpolated the bands from 540 irreducible k-points. The sums over the Fermi surface are at 300 K, without spin–orbit coupling. The plasma frequency is Drude's, unscreened. All electrons are taken to have one mean free path λ, which isn't calculated. Correlations that make electrons heavier are left out."], "structure": {"cell": {"a": 2.988, "c": 9.964}, "sites": [["Ir", "1a", 0, 0, 0], ["Ir", "2g", 0, 0, 0.3059], ["In", "1d", 0.5, 0.5, 0.5], ["Ga", "2h", 0.5, 0.5, 0.1582]], "relaxed_in": "r²SCAN", "starting_structure": "a calculated one from the Alexandria database"}, "values": {"plasma_frequency_eV": 5.7, "rms_fermi_velocity_1e5_m_per_s": 7.89, "resistivity_times_mean_free_path_1e-16_ohm_m2": 13.2, "lowest_plasma_frequency_eV": 5.51, "highest_plasma_frequency_eV": 6.07, "resistivity_times_mean_free_path_along_best_axis_1e-16_ohm_m2": 9.94, "resistivity_times_mean_free_path_along_worst_axis_1e-16_ohm_m2": 15.8}, "ground_state": {"method": "r²SCAN", "program": "dft", "energy_above_hull_meV_per_atom": 14, "magnetic_order": "none"}, "notes_on_the_results": {"notes": ["The plasma frequency is 5.51 eV in the ab plane and 6.07 along c, with a root mean square of 5.70. On their own k-mesh, these sums have 0.30 states per eV and atom at the Fermi level.", "The resistivity times λ is 15.8 × 10⁻¹⁶ Ω m² in the ab plane and 9.94 along c, with a harmonic mean of 13.2."]}, "run_times": {"this_property": ["r²SCAN single point with band energies, 4 runs (6 atoms, 486 k-points): from 13 s (bands at 90 k-points) to 26 s (bands at 320 k-points) on 4 vCPUs (AMD EPYC), summing to 77 s.", "r²SCAN single point with band energies (6 atoms, 486 k-points, bands at 540 k-points): 10 s on 16 vCPUs (AMD EPYC).", "BoltzTraP2, band interpolation and Boltzmann transport, 3 runs (6 atoms): from 14 s (6 bands, 90 irreducible k-points) to 18 s (8 bands, 540 irreducible k-points) on 4 vCPUs (AMD EPYC), summing to 50 s.", "Together these used 11 vCPU-minutes."]}}